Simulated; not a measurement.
{"material": "monolayer MoSSe (S side down) on IrO₂(110)", "family": "contacts to monolayer semiconductors", "design": {"channel": "S-down-MoSSe", "contact": "IrO2", "face": null}, "system": "monolayer MoSSe (S side down) on IrO₂(110)", "channel": "MoSSe (S side down)", "contact": "IrO₂", "contact_structure": "rutile", "contact_face": "(110)", "method": "One unstrained sheet on a slab of the contact, relaxed in r²SCAN+rVV10 by our DFT code, with 0.1 eV of Gaussian smearing, from a structure that the learned potential PET-MAD had chosen and relaxed. The free sheet's HSE06 band edges, with spin–orbit shifts from r²SCAN in VASP, are placed by the electrostatic potential at the sheet's innermost atoms. The values are the cells' weighted mean.", "check_against_measurements": {"summary": "Against published spectra of 18 monolayers on clean conductors (such as those of Bruix et al.), hole barriers were 0.20 eV off (root mean square, and 0.64 at worst), and the change from one channel to another 0.13 eV off, while three monolayer transistors' electron barriers (Xing et al. and Liu et al.) were 0.16 to 0.63 eV under the calculated ones. The change from one contact to another is much less sure: in those spectra it was 0.23 eV off, no better than predicting no change (0.20), and in devices, mostly of thicker flakes that were calculated as one sheet, it was 0.34 eV off against 0.42, a gain that rests on one laboratory's series, with only 5 of 14 large calculated changes measured at half their size or more. One more measured contact gave no result, as its relaxation didn't settle. A later comparison, with one spectrum each of MoSSe, WSSe, PtTe₂, phosphorene, arsenene and PbI₂ (such as that of Sakano et al.), was worse: their hole barriers were 0.38 eV off (0.73 for phosphorene), and a change of channel 0.41 eV, against 0.73 for predicting none. Beyond those, only the dichalcogenides of Mo and W, PtSe₂, InSe and GaSe were compared. The other properties, the metallic compounds and most of the other contacts weren't.", "properties": {"electron barrier": {"bar": "missed, with an error of 0.23 eV in a change of contact in spectra, against 0.20 for predicting no change, though it met the bar in devices and, over all the spectra, for a change of channel", "least_change_taken_as_resolved": "0.45 eV"}, "hole barrier": {"bar": "missed, with an error of 0.23 eV in a change of contact in spectra, against 0.20 for predicting no change, though it met the bar in devices and, over all the spectra, for a change of channel", "least_change_taken_as_resolved": "0.45 eV"}}, "failed": {"a barrier's change between two contacts, against spectra": "an error in a change of 0.23 eV, against a bar of 0.40 and 0.20 for predicting no change, though it beat that against devices"}}, "limits": "This is an ideal, clean and static contact to an undoped sheet, unlike a metal that is evaporated straight onto one. The free sheet's edges are moved rigidly, which leaves out the contact's screening of the gap and the mixing of their states. Barriers read from transistors can be far lower. Only pure Fe, Co and Ni have spin, and no charge density wave is looked for, though a contact's free top layer can relax into one. The sheet can shift one thin slab's work function by up to about 0.3 eV.", "notes": ["its edges are moved with the potential at its middle, so once carriers enter a band that lies on one side, the barriers can be off by about 0.3 eV"], "definitions": "The electron barrier is the sheet's conduction edge less the Fermi level, and the hole barrier the Fermi level less its valence edge. The spacing is between the two facing planes of atoms. The work of separation parts the two without letting either relax.", "free_sheet": {"structure": "Janus 2H", "lattice_A": [3.237, 3.237], "ionisation_energy_eV": 6.376, "electron_affinity_eV": 4.429}, "values": {"electron_barrier_eV": 1.168, "hole_barrier_eV": 0.78, "work_function_of_slab_underside_eV": 6.061, "vacuum_level_change_on_adding_sheet_eV": -1.2, "rigid_work_of_separation_J_per_m2": 0.449, "spacing_between_outer_planes_A": 2.294}, "cells": [{"contact_thickness": "9 planes", "contact_strains": [0.0236, 0.0138], "area_A2": 145.16, "weight": 0.5, "values": {"electron_barrier_eV": 1.154, "hole_barrier_eV": 0.793, "work_function_of_slab_underside_eV": 6.058, "vacuum_level_change_on_adding_sheet_eV": -1.21, "rigid_work_of_separation_J_per_m2": 0.448, "spacing_between_outer_planes_A": 2.295}, "largest_force_eV_per_A": 0.025, "structure_from_learned_potential": {"cell_A": [[6.473, 0.0, 0.0], [0.0, 22.424, 0.0], [0.0, 0.0, 28.293]], "symbols": ["Mo", "S", "Se", "Mo", "S", "Se", "Mo", "S", "Se", "Mo", "S", "Se", "Mo", "S", "Se", "Mo", "S", "Se", "Mo", "S", "Se", "Mo", "S", "Se", "Mo", "S", "Se", "Mo", "S", "Se", "Mo", "S", "Se", "Mo", "S", "Se", "Mo", "S", "Se", "Mo", "S", "Se", "Mo", "S", "Se", "Mo", "S", "Se", "O", "O", "O", "O", "O", "O", "O", "O", "O", "O", "O", "O", "O", "O", "O", "O", "O", "O", "O", "O", "O", "Ir", "Ir", "Ir", "Ir", "Ir", "Ir", "Ir", "Ir", "Ir", "Ir", "Ir", "Ir", "Ir", "Ir", "O", "O", "O", "O", "O", "O", "O", "O", "O", "O", "O", "O", "O", "O", "O", "O", "O", "O", "O", "O", "O", "O", "O", "O", "O", "O", "O", "O", "Ir", "Ir", "Ir", "Ir", "Ir", "Ir", "Ir", "Ir", "Ir", "Ir", "Ir", "Ir", "Ir", "Ir", "O", "O", "O", "O", "O", "O", "O", "O", "O", "O", "O", "O", "O", "O", "O", "O", "O", "O", "O", "O", "O", "O", "O", "O", "O", "O", "O", "O", "Ir", "Ir", "Ir", "Ir", "Ir", "Ir", "Ir", "Ir", "Ir", "Ir", "Ir", "Ir", "Ir", "Ir", "O", "O", "O", "O", "O", "O", "O"], "positions_A": [[5.532, 0.718, 19.601], [5.529, 2.58, 18.087], [5.533, 2.596, 21.279], [8.788, 0.729, 19.604], [8.776, 2.594, 18.061], [8.776, 2.601, 21.287], [7.157, 3.52, 19.596], [7.158, 5.372, 18.07], [7.156, 5.407, 21.261], [5.536, 6.327, 19.571], [5.539, 8.185, 18.037], [5.537, 8.212, 21.237], [10.387, 3.53, 19.591], [10.394, 5.394, 18.039], [10.392, 5.41, 21.263], [8.776, 6.33, 19.569], [8.771, 8.193, 18.024], [8.773, 8.213, 21.238], [7.156, 9.136, 19.55], [7.16, 11.007, 18.029], [7.156, 11.014, 21.221], [5.536, 11.944, 19.536], [5.527, 13.828, 18.028], [5.538, 13.811, 21.221], [10.391, 9.135, 19.547], [10.395, 10.998, 18.007], [10.396, 11.011, 21.224], [8.779, 11.943, 19.54], [8.778, 13.809, 18.006], [8.769, 13.808, 21.228], [7.159, 14.749, 19.54], [7.174, 16.645, 18.059], [7.158, 16.608, 21.237], [5.532, 17.552, 19.562], [5.516, 19.44, 18.078], [5.534, 19.406, 21.263], [10.385, 14.749, 19.548], [10.388, 16.617, 18.019], [10.399, 16.604, 21.253], [8.789, 17.558, 19.572], [8.787, 19.426, 18.045], [8.773, 19.408, 21.278], [7.161, 20.344, 19.588], [7.172, 22.22, 18.102], [7.16, 22.21, 21.281], [10.381, 20.356, 19.595], [10.389, 22.218, 18.057], [10.395, 22.211, 21.293], [-0.092, 0.002, 15.588], [0.046, 3.213, 15.595], [-0.033, 6.42, 15.598], [-0.01, 9.611, 15.6], [0.025, 12.806, 15.602], [-0.072, 16.004, 15.593], [0.065, 19.214, 15.595], [4.461, 20.81, 14.525], [4.462, 1.612, 14.528], [4.463, 4.8, 14.519], [4.463, 8.011, 14.526], [4.463, 11.216, 14.512], [4.462, 14.408, 14.526], [4.461, 17.63, 14.521], [2.003, 20.833, 14.529], [2.005, 1.592, 14.527], [2.005, 4.812, 14.53], [2.006, 8.007, 14.514], [2.005, 11.209, 14.528], [2.005, 14.422, 14.52], [2.003, 17.609, 14.529], [3.243, -0.0, 14.422], [3.227, 3.202, 14.419], [3.238, 6.406, 14.417], [3.235, 9.612, 14.416], [3.229, 12.818, 14.417], [3.241, 16.021, 14.42], [3.223, 19.223, 14.42], [-0.003, 20.821, 14.465], [-0.002, 1.607, 14.465], [-0.002, 4.811, 14.465], [-0.001, 8.012, 14.463], [-0.002, 11.21, 14.464], [-0.001, 14.409, 14.464], [-0.004, 17.615, 14.465], [0.0, 0.0, 13.228], [0.0, 3.204, 13.228], [0.0, 6.407, 13.228], [0.0, 9.61, 13.228], [0.0, 12.814, 13.228], [0.0, 16.017, 13.228], [0.0, 19.221, 13.228], [3.237, 0.0, 12.496], [3.237, 3.204, 12.496], [3.237, 6.407, 12.496], [3.237, 9.61, 12.496], [3.237, 12.814, 12.496], [3.237, 16.017, 12.496], [3.237, 19.221, 12.496], [1.238, 20.822, 11.282], [1.238, 1.602, 11.282], [1.238, 4.805, 11.282], [1.238, 8.009, 11.282], [1.238, 11.212, 11.282], [1.238, 14.416, 11.282], [1.238, 17.619, 11.282], [5.236, 20.822, 11.282], [5.236, 1.602, 11.282], [5.236, 4.805, 11.282], [5.236, 8.009, 11.282], [5.236, 11.212, 11.282], [5.236, 14.416, 11.282], [5.236, 17.619, 11.282], [0.0, 0.0, 11.286], [0.0, 3.204, 11.286], [0.0, 6.407, 11.286], [0.0, 9.61, 11.286], [0.0, 12.814, 11.286], [0.0, 16.017, 11.286], [0.0, 19.221, 11.286], [3.237, 20.822, 11.286], [3.237, 1.602, 11.286], [3.237, 4.805, 11.286], [3.237, 8.009, 11.286], [3.237, 11.212, 11.286], [3.237, 14.416, 11.286], [3.237, 17.619, 11.286], [3.237, 0.0, 10.061], [3.237, 3.204, 10.061], [3.237, 6.407, 10.061], [3.237, 9.61, 10.061], [3.237, 12.814, 10.061], [3.237, 16.017, 10.061], [3.237, 19.221, 10.061], [0.0, 0.0, 9.358], [0.0, 3.204, 9.358], [0.0, 6.407, 9.358], [0.0, 9.61, 9.358], [0.0, 12.814, 9.358], [0.0, 16.017, 9.358], [0.0, 19.221, 9.358], [4.474, 20.822, 8.039], [4.474, 1.602, 8.039], [4.474, 4.805, 8.039], [4.474, 8.009, 8.039], [4.474, 11.212, 8.039], [4.474, 14.416, 8.039], [4.474, 17.619, 8.039], [1.999, 20.822, 8.039], [1.999, 1.602, 8.039], [1.999, 4.805, 8.039], [1.999, 8.009, 8.039], [1.999, 11.212, 8.039], [1.999, 14.416, 8.039], [1.999, 17.619, 8.039], [3.237, 0.0, 8.132], [3.237, 3.204, 8.132], [3.237, 6.407, 8.132], [3.237, 9.61, 8.132], [3.237, 12.814, 8.132], [3.237, 16.017, 8.132], [3.237, 19.221, 8.132], [0.0, 20.822, 8.132], [0.0, 1.602, 8.132], [0.0, 4.805, 8.132], [0.0, 8.009, 8.132], [0.0, 11.212, 8.132], [0.0, 14.416, 8.132], [0.0, 17.619, 8.132], [0.0, 0.0, 7.0], [0.0, 3.204, 7.0], [0.0, 6.407, 7.0], [0.0, 9.61, 7.0], [0.0, 12.814, 7.0], [0.0, 16.017, 7.0], [0.0, 19.221, 7.0]]}, "structure_after_dft": {"cell_A": [[6.473, 0.0, 0.0], [0.0, 22.424, 0.0], [0.0, 0.0, 28.293]], "symbols": ["Mo", "S", "Se", "Mo", "S", "Se", "Mo", "S", "Se", "Mo", "S", "Se", "Mo", "S", "Se", "Mo", "S", "Se", "Mo", "S", "Se", "Mo", "S", "Se", "Mo", "S", "Se", "Mo", "S", "Se", "Mo", "S", "Se", "Mo", "S", "Se", "Mo", "S", "Se", "Mo", "S", "Se", "Mo", "S", "Se", "Mo", "S", "Se", "O", "O", "O", "O", "O", "O", "O", "O", "O", "O", "O", "O", "O", "O", "O", "O", "O", "O", "O", "O", "O", "Ir", "Ir", "Ir", "Ir", "Ir", "Ir", "Ir", "Ir", "Ir", "Ir", "Ir", "Ir", "Ir", "Ir", "O", "O", "O", "O", "O", "O", "O", "O", "O", "O", "O", "O", "O", "O", "O", "O", "O", "O", "O", "O", "O", "O", "O", "O", "O", "O", "O", "O", "Ir", "Ir", "Ir", "Ir", "Ir", "Ir", "Ir", "Ir", "Ir", "Ir", "Ir", "Ir", "Ir", "Ir", "O", "O", "O", "O", "O", "O", "O", "O", "O", "O", "O", "O", "O", "O", "O", "O", "O", "O", "O", "O", "O", "O", "O", "O", "O", "O", "O", "O", "Ir", "Ir", "Ir", "Ir", "Ir", "Ir", "Ir", "Ir", "Ir", "Ir", "Ir", "Ir", "Ir", "Ir", "O", "O", "O", "O", "O", "O", "O"], "positions_A": [[5.577, 0.721, 19.444], [5.558, 2.597, 17.968], [5.568, 2.581, 21.156], [8.824, 0.74, 19.451], [8.819, 2.621, 17.915], [8.814, 2.593, 21.157], [7.191, 3.52, 19.471], [7.199, 5.376, 17.971], [7.194, 5.396, 21.162], [5.577, 6.328, 19.465], [5.57, 8.182, 17.946], [5.572, 8.21, 21.146], [10.425, 3.538, 19.466], [10.426, 5.414, 17.92], [10.428, 5.406, 21.156], [8.809, 6.334, 19.463], [8.807, 8.196, 17.914], [8.808, 8.214, 21.141], [7.188, 9.136, 19.446], [7.2, 10.995, 17.927], [7.19, 11.021, 21.121], [5.575, 11.943, 19.415], [5.555, 13.81, 17.902], [5.573, 13.823, 21.093], [10.428, 9.134, 19.444], [10.426, 10.986, 17.886], [10.432, 11.018, 21.115], [8.812, 11.939, 19.42], [8.818, 13.785, 17.859], [8.805, 13.82, 21.092], [7.192, 14.746, 19.39], [7.225, 16.629, 17.908], [7.196, 16.617, 21.083], [5.576, 17.547, 19.383], [5.545, 19.439, 17.919], [5.571, 19.405, 21.096], [10.422, 14.746, 19.399], [10.418, 16.599, 17.837], [10.439, 16.615, 21.083], [8.827, 17.556, 19.399], [8.831, 19.426, 17.854], [8.81, 19.411, 21.1], [7.195, 20.345, 19.41], [7.224, 22.234, 17.958], [7.2, 22.2, 21.13], [10.419, 20.363, 19.418], [10.418, 22.245, 17.878], [10.434, 22.209, 21.13], [-0.156, 0.004, 15.605], [0.089, 3.216, 15.616], [-0.056, 6.422, 15.621], [-0.019, 9.608, 15.623], [0.062, 12.804, 15.622], [-0.139, 16.0, 15.61], [0.118, 19.211, 15.611], [4.465, 20.806, 14.531], [4.466, 1.615, 14.529], [4.465, 4.797, 14.521], [4.47, 8.012, 14.522], [4.465, 11.219, 14.512], [4.469, 14.407, 14.525], [4.463, 17.635, 14.522], [1.994, 20.837, 14.534], [1.996, 1.589, 14.533], [1.995, 4.813, 14.529], [1.999, 8.008, 14.515], [1.994, 11.21, 14.525], [1.997, 14.428, 14.52], [1.991, 17.606, 14.535], [3.246, -0.003, 14.469], [3.218, 3.198, 14.46], [3.238, 6.403, 14.456], [3.232, 9.614, 14.453], [3.224, 12.821, 14.457], [3.243, 16.026, 14.466], [3.212, 19.224, 14.467], [-0.006, 20.821, 14.482], [-0.005, 1.607, 14.482], [-0.009, 4.811, 14.481], [0.0, 8.012, 14.478], [-0.01, 11.209, 14.48], [0.0, 14.409, 14.48], [-0.014, 17.614, 14.481], [0.0, 0.0, 13.276], [0.0, 3.204, 13.276], [0.0, 6.407, 13.276], [0.0, 9.61, 13.276], [0.0, 12.814, 13.276], [0.0, 16.017, 13.276], [0.0, 19.221, 13.276], [3.237, 0.0, 12.545], [3.237, 3.204, 12.545], [3.237, 6.407, 12.545], [3.237, 9.61, 12.545], [3.237, 12.814, 12.545], [3.237, 16.017, 12.545], [3.237, 19.221, 12.545], [1.238, 20.822, 11.338], [1.238, 1.602, 11.338], [1.238, 4.805, 11.338], [1.238, 8.009, 11.338], [1.238, 11.212, 11.338], [1.238, 14.416, 11.338], [1.238, 17.619, 11.338], [5.236, 20.822, 11.338], [5.236, 1.602, 11.338], [5.236, 4.805, 11.338], [5.236, 8.009, 11.338], [5.236, 11.212, 11.338], [5.236, 14.416, 11.338], [5.236, 17.619, 11.338], [0.0, 0.0, 11.34], [0.0, 3.204, 11.34], [0.0, 6.407, 11.34], [0.0, 9.61, 11.34], [0.0, 12.814, 11.34], [0.0, 16.017, 11.34], [0.0, 19.221, 11.34], [3.237, 20.822, 11.34], [3.237, 1.602, 11.34], [3.237, 4.805, 11.34], [3.237, 8.009, 11.34], [3.237, 11.212, 11.34], [3.237, 14.416, 11.34], [3.237, 17.619, 11.34], [3.237, 0.0, 10.129], [3.237, 3.204, 10.129], [3.237, 6.407, 10.129], [3.237, 9.61, 10.129], [3.237, 12.814, 10.129], [3.237, 16.017, 10.129], [3.237, 19.221, 10.129], [0.0, 0.0, 9.409], [0.0, 3.204, 9.409], [0.0, 6.407, 9.409], [0.0, 9.61, 9.409], [0.0, 12.814, 9.409], [0.0, 16.017, 9.409], [0.0, 19.221, 9.409], [4.474, 20.822, 8.142], [4.474, 1.602, 8.142], [4.474, 4.805, 8.142], [4.474, 8.009, 8.142], [4.474, 11.212, 8.142], [4.474, 14.416, 8.142], [4.474, 17.619, 8.142], [1.999, 20.822, 8.142], [1.999, 1.602, 8.142], [1.999, 4.805, 8.142], [1.999, 8.009, 8.142], [1.999, 11.212, 8.142], [1.999, 14.416, 8.142], [1.999, 17.619, 8.142], [3.237, 0.0, 8.212], [3.237, 3.204, 8.212], [3.237, 6.407, 8.212], [3.237, 9.61, 8.212], [3.237, 12.814, 8.212], [3.237, 16.017, 8.212], [3.237, 19.221, 8.212], [0.0, 20.822, 8.212], [0.0, 1.602, 8.212], [0.0, 4.805, 8.212], [0.0, 8.009, 8.212], [0.0, 11.212, 8.212], [0.0, 14.416, 8.212], [0.0, 17.619, 8.212], [0.0, 0.0, 7.064], [0.0, 3.204, 7.064], [0.0, 6.407, 7.064], [0.0, 9.61, 7.064], [0.0, 12.814, 7.064], [0.0, 16.017, 7.064], [0.0, 19.221, 7.064]]}}, {"contact_thickness": "12 planes", "contact_strains": [0.0236, 0.0138], "area_A2": 145.16, "weight": 0.5, "values": {"electron_barrier_eV": 1.181, "hole_barrier_eV": 0.766, "work_function_of_slab_underside_eV": 6.065, "vacuum_level_change_on_adding_sheet_eV": -1.189, "rigid_work_of_separation_J_per_m2": 0.449, "spacing_between_outer_planes_A": 2.293}, "largest_force_eV_per_A": 0.032, "structure_from_learned_potential": {"cell_A": [[6.473, 0.0, 0.0], [0.0, 22.424, 0.0], [0.0, 0.0, 31.465]], "symbols": ["Mo", "S", "Se", "Mo", "S", "Se", "Mo", "S", "Se", "Mo", "S", "Se", "Mo", "S", "Se", "Mo", "S", "Se", "Mo", "S", "Se", "Mo", "S", "Se", "Mo", "S", "Se", "Mo", "S", "Se", "Mo", "S", "Se", "Mo", "S", "Se", "Mo", "S", "Se", "Mo", "S", "Se", "Mo", "S", "Se", "Mo", "S", "Se", "O", "O", "O", "O", "O", "O", "O", "O", "O", "O", "O", "O", "O", "O", "O", "O", "O", "O", "O", "O", "O", "Ir", "Ir", "Ir", "Ir", "Ir", "Ir", "Ir", "Ir", "Ir", "Ir", "Ir", "Ir", "Ir", "Ir", "O", "O", "O", "O", "O", "O", "O", "O", "O", "O", "O", "O", "O", "O", "O", "O", "O", "O", "O", "O", "O", "O", "O", "O", "O", "O", "O", "O", "Ir", "Ir", "Ir", "Ir", "Ir", "Ir", "Ir", "Ir", "Ir", "Ir", "Ir", "Ir", "Ir", "Ir", "O", "O", "O", "O", "O", "O", "O", "O", "O", "O", "O", "O", "O", "O", "O", "O", "O", "O", "O", "O", "O", "O", "O", "O", "O", "O", "O", "O", "Ir", "Ir", "Ir", "Ir", "Ir", "Ir", "Ir", "Ir", "Ir", "Ir", "Ir", "Ir", "Ir", "Ir", "O", "O", "O", "O", "O", "O", "O", "O", "O", "O", "O", "O", "O", "O", "Ir", "Ir", "Ir", "Ir", "Ir", "Ir", "Ir", "Ir", "Ir", "Ir", "Ir", "Ir", "Ir", "Ir", "O", "O", "O", "O", "O", "O", "O", "O", "O", "O", "O", "O", "O", "O", "O", "O", "O", "O", "O", "O", "O"], "positions_A": [[5.45, 0.04, 22.738], [5.453, 1.896, 21.2], [5.451, 1.926, 24.402], [8.692, 0.043, 22.737], [8.685, 1.904, 21.189], [8.688, 1.927, 24.404], [7.07, 2.848, 22.715], [7.073, 4.716, 21.194], [7.07, 4.727, 24.386], [5.45, 5.657, 22.702], [5.445, 7.538, 21.189], [5.453, 7.522, 24.387], [10.305, 2.848, 22.711], [10.31, 4.714, 21.171], [10.309, 4.724, 24.388], [8.692, 5.656, 22.704], [8.691, 7.524, 21.173], [8.685, 7.52, 24.393], [7.072, 8.462, 22.707], [7.086, 10.36, 21.227], [7.073, 10.319, 24.405], [5.447, 11.265, 22.731], [5.433, 13.153, 21.244], [5.451, 13.117, 24.433], [10.302, 8.461, 22.713], [10.305, 10.329, 21.186], [10.314, 10.314, 24.42], [8.704, 11.268, 22.741], [8.704, 13.138, 21.216], [8.69, 13.118, 24.446], [7.077, 14.056, 22.758], [7.089, 15.935, 21.276], [7.076, 15.921, 24.452], [5.448, 16.855, 22.772], [5.444, 18.719, 21.258], [5.449, 18.732, 24.451], [10.299, 14.067, 22.765], [10.306, 15.928, 21.227], [10.313, 15.921, 24.465], [8.706, 16.865, 22.777], [8.694, 18.728, 21.234], [8.694, 18.737, 24.46], [7.074, 19.655, 22.768], [7.075, 21.505, 21.244], [7.072, 21.545, 24.429], [10.303, 19.668, 22.762], [10.309, 21.529, 21.206], [10.307, 21.548, 24.433], [-0.044, 0.015, 18.76], [-0.002, 3.206, 18.764], [0.013, 6.404, 18.768], [-0.064, 9.597, 18.758], [0.049, 12.805, 18.762], [-0.099, 16.017, 18.751], [0.043, 19.228, 18.76], [4.461, 20.816, 17.68], [4.462, 1.606, 17.685], [4.462, 4.808, 17.672], [4.461, 8.003, 17.684], [4.459, 11.222, 17.678], [4.458, 14.404, 17.684], [4.459, 17.63, 17.685], [2.003, 20.83, 17.69], [2.005, 1.6, 17.674], [2.004, 4.804, 17.686], [2.004, 8.013, 17.677], [2.001, 11.204, 17.688], [2.001, 14.425, 17.689], [2.002, 17.61, 17.687], [3.237, -0.001, 17.574], [3.234, 3.205, 17.571], [3.23, 6.41, 17.571], [3.238, 9.615, 17.576], [3.222, 12.816, 17.575], [3.24, 16.018, 17.578], [3.224, 19.22, 17.574], [-0.004, 20.828, 17.629], [-0.002, 1.607, 17.626], [-0.002, 4.805, 17.628], [-0.002, 8.002, 17.627], [-0.006, 11.208, 17.628], [-0.005, 14.412, 17.629], [-0.004, 17.624, 17.628], [0.0, 0.0, 16.393], [0.0, 3.204, 16.393], [0.0, 6.407, 16.393], [0.0, 9.61, 16.393], [0.0, 12.814, 16.393], [0.0, 16.017, 16.393], [0.0, 19.221, 16.393], [3.237, 0.0, 15.649], [3.237, 3.204, 15.649], [3.237, 6.407, 15.649], [3.237, 9.61, 15.649], [3.237, 12.814, 15.649], [3.237, 16.017, 15.649], [3.237, 19.221, 15.649], [1.238, 20.822, 14.454], [1.238, 1.602, 14.454], [1.238, 4.805, 14.454], [1.238, 8.009, 14.454], [1.238, 11.212, 14.454], [1.238, 14.416, 14.454], [1.238, 17.619, 14.454], [5.236, 20.822, 14.454], [5.236, 1.602, 14.454], [5.236, 4.805, 14.454], [5.236, 8.009, 14.454], [5.236, 11.212, 14.454], [5.236, 14.416, 14.454], [5.236, 17.619, 14.454], [0.0, 0.0, 14.455], [0.0, 3.204, 14.455], [0.0, 6.407, 14.455], [0.0, 9.61, 14.455], [0.0, 12.814, 14.455], [0.0, 16.017, 14.455], [0.0, 19.221, 14.455], [3.237, 20.822, 14.455], [3.237, 1.602, 14.455], [3.237, 4.805, 14.455], [3.237, 8.009, 14.455], [3.237, 11.212, 14.455], [3.237, 14.416, 14.455], [3.237, 17.619, 14.455], [3.237, 0.0, 13.234], [3.237, 3.204, 13.234], [3.237, 6.407, 13.234], [3.237, 9.61, 13.234], [3.237, 12.814, 13.234], [3.237, 16.017, 13.234], [3.237, 19.221, 13.234], [0.0, 0.0, 12.5], [0.0, 3.204, 12.5], [0.0, 6.407, 12.5], [0.0, 9.61, 12.5], [0.0, 12.814, 12.5], [0.0, 16.017, 12.5], [0.0, 19.221, 12.5], [4.474, 20.822, 11.274], [4.474, 1.602, 11.274], [4.474, 4.805, 11.274], [4.474, 8.009, 11.274], [4.474, 11.212, 11.274], [4.474, 14.416, 11.274], [4.474, 17.619, 11.274], [1.999, 20.822, 11.274], [1.999, 1.602, 11.274], [1.999, 4.805, 11.274], [1.999, 8.009, 11.274], [1.999, 11.212, 11.274], [1.999, 14.416, 11.274], [1.999, 17.619, 11.274], [3.237, 0.0, 11.278], [3.237, 3.204, 11.278], [3.237, 6.407, 11.278], [3.237, 9.61, 11.278], [3.237, 12.814, 11.278], [3.237, 16.017, 11.278], [3.237, 19.221, 11.278], [0.0, 20.822, 11.278], [0.0, 1.602, 11.278], [0.0, 4.805, 11.278], [0.0, 8.009, 11.278], [0.0, 11.212, 11.278], [0.0, 14.416, 11.278], [0.0, 17.619, 11.278], [0.0, 0.0, 10.068], [0.0, 3.204, 10.068], [0.0, 6.407, 10.068], [0.0, 9.61, 10.068], [0.0, 12.814, 10.068], [0.0, 16.017, 10.068], [0.0, 19.221, 10.068], [3.237, 0.0, 9.355], [3.237, 3.204, 9.355], [3.237, 6.407, 9.355], [3.237, 9.61, 9.355], [3.237, 12.814, 9.355], [3.237, 16.017, 9.355], [3.237, 19.221, 9.355], [0.0, 0.0, 8.133], [0.0, 3.204, 8.133], [0.0, 6.407, 8.133], [0.0, 9.61, 8.133], [0.0, 12.814, 8.133], [0.0, 16.017, 8.133], [0.0, 19.221, 8.133], [3.237, 20.822, 8.133], [3.237, 1.602, 8.133], [3.237, 4.805, 8.133], [3.237, 8.009, 8.133], [3.237, 11.212, 8.133], [3.237, 14.416, 8.133], [3.237, 17.619, 8.133], [1.238, 20.822, 8.04], [1.238, 1.602, 8.04], [1.238, 4.805, 8.04], [1.238, 8.009, 8.04], [1.238, 11.212, 8.04], [1.238, 14.416, 8.04], [1.238, 17.619, 8.04], [5.236, 20.822, 8.04], [5.236, 1.602, 8.04], [5.236, 4.805, 8.04], [5.236, 8.009, 8.04], [5.236, 11.212, 8.04], [5.236, 14.416, 8.04], [5.236, 17.619, 8.04], [3.237, 0.0, 7.0], [3.237, 3.204, 7.0], [3.237, 6.407, 7.0], [3.237, 9.61, 7.0], [3.237, 12.814, 7.0], [3.237, 16.017, 7.0], [3.237, 19.221, 7.0]]}, "structure_after_dft": {"cell_A": [[6.473, 0.0, 0.0], [0.0, 22.424, 0.0], [0.0, 0.0, 31.465]], "symbols": ["Mo", "S", "Se", "Mo", "S", "Se", "Mo", "S", "Se", "Mo", "S", "Se", "Mo", "S", "Se", "Mo", "S", "Se", "Mo", "S", "Se", "Mo", "S", "Se", "Mo", "S", "Se", "Mo", "S", "Se", "Mo", "S", "Se", "Mo", "S", "Se", "Mo", "S", "Se", "Mo", "S", "Se", "Mo", "S", "Se", "Mo", "S", "Se", "O", "O", "O", "O", "O", "O", "O", "O", "O", "O", "O", "O", "O", "O", "O", "O", "O", "O", "O", "O", "O", "Ir", "Ir", "Ir", "Ir", "Ir", "Ir", "Ir", "Ir", "Ir", "Ir", "Ir", "Ir", "Ir", "Ir", "O", "O", "O", "O", "O", "O", "O", "O", "O", "O", "O", "O", "O", "O", "O", "O", "O", "O", "O", "O", "O", "O", "O", "O", "O", "O", "O", "O", "Ir", "Ir", "Ir", "Ir", "Ir", "Ir", "Ir", "Ir", "Ir", "Ir", "Ir", "Ir", "Ir", "Ir", "O", "O", "O", "O", "O", "O", "O", "O", "O", "O", "O", "O", "O", "O", "O", "O", "O", "O", "O", "O", "O", "O", "O", "O", "O", "O", "O", "O", "Ir", "Ir", "Ir", "Ir", "Ir", "Ir", "Ir", "Ir", "Ir", "Ir", "Ir", "Ir", "Ir", "Ir", "O", "O", "O", "O", "O", "O", "O", "O", "O", "O", "O", "O", "O", "O", "Ir", "Ir", "Ir", "Ir", "Ir", "Ir", "Ir", "Ir", "Ir", "Ir", "Ir", "Ir", "Ir", "Ir", "O", "O", "O", "O", "O", "O", "O", "O", "O", "O", "O", "O", "O", "O", "O", "O", "O", "O", "O", "O", "O"], "positions_A": [[5.501, 0.041, 22.605], [5.494, 1.895, 21.086], [5.494, 1.921, 24.288], [8.734, 0.048, 22.604], [8.73, 1.913, 21.057], [8.733, 1.926, 24.284], [7.112, 2.848, 22.59], [7.121, 4.706, 21.074], [7.114, 4.733, 24.266], [5.498, 5.658, 22.562], [5.482, 7.522, 21.044], [5.497, 7.536, 24.241], [10.352, 2.848, 22.586], [10.35, 4.706, 21.031], [10.354, 4.731, 24.26], [8.734, 5.654, 22.566], [8.741, 7.502, 21.01], [8.73, 7.534, 24.24], [7.116, 8.46, 22.538], [7.148, 10.343, 21.053], [7.121, 10.333, 24.23], [5.5, 11.26, 22.527], [5.471, 13.15, 21.053], [5.497, 13.121, 24.234], [10.348, 8.458, 22.547], [10.344, 10.305, 20.982], [10.364, 10.328, 24.228], [8.752, 11.267, 22.543], [8.757, 13.132, 20.995], [8.735, 13.126, 24.239], [7.121, 14.059, 22.547], [7.153, 15.95, 21.098], [7.125, 15.916, 24.265], [5.502, 16.859, 22.576], [5.481, 18.74, 21.104], [5.493, 18.717, 24.292], [10.345, 14.076, 22.555], [10.344, 15.954, 21.008], [10.362, 15.923, 24.265], [8.753, 16.877, 22.587], [8.746, 18.758, 21.053], [8.74, 18.729, 24.295], [7.117, 19.656, 22.611], [7.127, 21.512, 21.116], [7.118, 21.532, 24.303], [10.349, 19.678, 22.604], [10.35, 21.556, 21.056], [10.353, 21.543, 24.296], [-0.074, 0.019, 18.76], [-0.004, 3.204, 18.766], [0.037, 6.402, 18.768], [-0.128, 9.591, 18.754], [0.097, 12.801, 18.757], [-0.168, 16.017, 18.744], [0.083, 19.231, 18.758], [4.464, 20.812, 17.66], [4.468, 1.607, 17.659], [4.465, 4.81, 17.65], [4.467, 8.002, 17.659], [4.461, 11.228, 17.656], [4.463, 14.4, 17.667], [4.463, 17.633, 17.664], [1.99, 20.831, 17.668], [1.994, 1.599, 17.654], [1.991, 4.804, 17.663], [1.993, 8.019, 17.656], [1.986, 11.201, 17.672], [1.989, 14.429, 17.673], [1.99, 17.606, 17.674], [3.237, -0.005, 17.598], [3.228, 3.205, 17.592], [3.224, 6.413, 17.595], [3.238, 9.619, 17.604], [3.21, 12.818, 17.605], [3.242, 16.016, 17.611], [3.214, 19.216, 17.6], [-0.012, 20.828, 17.622], [-0.003, 1.606, 17.618], [-0.012, 4.804, 17.62], [-0.003, 8.002, 17.619], [-0.017, 11.207, 17.62], [-0.009, 14.412, 17.622], [-0.01, 17.624, 17.622], [0.0, 0.0, 16.418], [0.0, 3.204, 16.418], [0.0, 6.407, 16.418], [0.0, 9.61, 16.418], [0.0, 12.814, 16.418], [0.0, 16.017, 16.418], [0.0, 19.221, 16.418], [3.237, 0.0, 15.684], [3.237, 3.204, 15.684], [3.237, 6.407, 15.684], [3.237, 9.61, 15.684], [3.237, 12.814, 15.684], [3.237, 16.017, 15.684], [3.237, 19.221, 15.684], [1.238, 20.822, 14.491], [1.238, 1.602, 14.491], [1.238, 4.805, 14.491], [1.238, 8.009, 14.491], [1.238, 11.212, 14.491], [1.238, 14.416, 14.491], [1.238, 17.619, 14.491], [5.236, 20.822, 14.491], [5.236, 1.602, 14.491], [5.236, 4.805, 14.491], [5.236, 8.009, 14.491], [5.236, 11.212, 14.491], [5.236, 14.416, 14.491], [5.236, 17.619, 14.491], [0.0, 0.0, 14.489], [0.0, 3.204, 14.489], [0.0, 6.407, 14.489], [0.0, 9.61, 14.489], [0.0, 12.814, 14.489], [0.0, 16.017, 14.489], [0.0, 19.221, 14.489], [3.237, 20.822, 14.489], [3.237, 1.602, 14.489], [3.237, 4.805, 14.489], [3.237, 8.009, 14.489], [3.237, 11.212, 14.489], [3.237, 14.416, 14.489], [3.237, 17.619, 14.489], [3.237, 0.0, 13.287], [3.237, 3.204, 13.287], [3.237, 6.407, 13.287], [3.237, 9.61, 13.287], [3.237, 12.814, 13.287], [3.237, 16.017, 13.287], [3.237, 19.221, 13.287], [0.0, 0.0, 12.543], [0.0, 3.204, 12.543], [0.0, 6.407, 12.543], [0.0, 9.61, 12.543], [0.0, 12.814, 12.543], [0.0, 16.017, 12.543], [0.0, 19.221, 12.543], [4.474, 20.822, 11.336], [4.474, 1.602, 11.336], [4.474, 4.805, 11.336], [4.474, 8.009, 11.336], [4.474, 11.212, 11.336], [4.474, 14.416, 11.336], [4.474, 17.619, 11.336], [1.999, 20.822, 11.336], [1.999, 1.602, 11.336], [1.999, 4.805, 11.336], [1.999, 8.009, 11.336], [1.999, 11.212, 11.336], [1.999, 14.416, 11.336], [1.999, 17.619, 11.336], [3.237, 0.0, 11.34], [3.237, 3.204, 11.34], [3.237, 6.407, 11.34], [3.237, 9.61, 11.34], [3.237, 12.814, 11.34], [3.237, 16.017, 11.34], [3.237, 19.221, 11.34], [0.0, 20.822, 11.34], [0.0, 1.602, 11.34], [0.0, 4.805, 11.34], [0.0, 8.009, 11.34], [0.0, 11.212, 11.34], [0.0, 14.416, 11.34], [0.0, 17.619, 11.34], [0.0, 0.0, 10.139], [0.0, 3.204, 10.139], [0.0, 6.407, 10.139], [0.0, 9.61, 10.139], [0.0, 12.814, 10.139], [0.0, 16.017, 10.139], [0.0, 19.221, 10.139], [3.237, 0.0, 9.416], [3.237, 3.204, 9.416], [3.237, 6.407, 9.416], [3.237, 9.61, 9.416], [3.237, 12.814, 9.416], [3.237, 16.017, 9.416], [3.237, 19.221, 9.416], [0.0, 0.0, 8.221], [0.0, 3.204, 8.221], [0.0, 6.407, 8.221], [0.0, 9.61, 8.221], [0.0, 12.814, 8.221], [0.0, 16.017, 8.221], [0.0, 19.221, 8.221], [3.237, 20.822, 8.221], [3.237, 1.602, 8.221], [3.237, 4.805, 8.221], [3.237, 8.009, 8.221], [3.237, 11.212, 8.221], [3.237, 14.416, 8.221], [3.237, 17.619, 8.221], [1.238, 20.822, 8.152], [1.238, 1.602, 8.152], [1.238, 4.805, 8.152], [1.238, 8.009, 8.152], [1.238, 11.212, 8.152], [1.238, 14.416, 8.152], [1.238, 17.619, 8.152], [5.236, 20.822, 8.152], [5.236, 1.602, 8.152], [5.236, 4.805, 8.152], [5.236, 8.009, 8.152], [5.236, 11.212, 8.152], [5.236, 14.416, 8.152], [5.236, 17.619, 8.152], [3.237, 0.0, 7.069], [3.237, 3.204, 7.069], [3.237, 6.407, 7.069], [3.237, 9.61, 7.069], [3.237, 12.814, 7.069], [3.237, 16.017, 7.069], [3.237, 19.221, 7.069]]}}], "notes_on_the_results": {"notes": ["the sheet is polar, so its ionisation energy and affinity are those of the side that faces the contact; on the free sheet's far side the vacuum level differs from that side's by −0.74 eV, in r²SCAN"]}, "run_times": ["starting structure from the learned potential PET-MAD, 2 runs (174 to 216 atoms): 139 to 148 s each on 16 vCPUs (AMD EPYC).", "r²SCAN+rVV10 relaxation in our DFT code, 2 runs (174 to 216 atoms): 2,329 to 2,911 s each on 60 vCPUs (AMD EPYC).", "r²SCAN+rVV10 single point in our DFT code, 2 runs (174 to 216 atoms): 222 to 337 s each on 60 vCPUs (AMD EPYC).", "r²SCAN+rVV10 single points on the whole and its two parts in our DFT code, 2 runs (174 to 216 atoms): 525 to 745 s each on 60 vCPUs (AMD EPYC)."]}